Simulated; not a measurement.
{"formula": "CaNbO2N", "space_group": "P2_1/c", "property": "Bader charges", "method": {"name": "r²SCAN, with Bader's analysis of the density", "program": "our DFT code", "known_error": "In our tests on over 100 crystals, our DFT code's and VASP's mean charges of an element differed by 0.01 e in the median, and by about 0.3 e at most, in perchlorates, where our DFT code's match a calculation with all the electrons."}, "notes": ["A Bader charge is not an oxidation state: in a salt it's usually smaller, and in an alloy it also counts how the atoms share the space.", "Our own script averages the atoms' charges, and gives any maximum of the density on a bond between two like atoms of a non-metal or metalloid to those atoms."], "values": {"mean_charges_e": {"Ca": 1.57, "Nb": 2.7, "O": -1.33, "N": -1.61}, "mean_basin_volumes_Å3": {"Ca": 11.6, "Nb": 9.3, "O": 12.8, "N": 14.6}}, "structure": {"cell": {"a": 5.52, "b": 5.644, "c": 9.576, "beta": 124.98}, "sites": [["Ca", "4e", 0.234, 0.0441, 0.7469], ["Nb", "2a", 0, 0, 0], ["Nb", "2d", 0.5, 0, 0.5], ["O", "4e", 0.2363, 0.712, 0.448], ["O", "4e", 0.3422, 0.0245, 0.2505], ["N", "4e", 0.1682, 0.2139, 0.4555]], "relaxed_in": "r²SCAN", "starting_structure": "a calculated one from the Materials Project"}, "ground_state": {"method": "r²SCAN", "program": "our DFT code", "energy_above_hull_meV_per_atom": 62, "magnetic_order": "none"}, "notes_on_the_results": {"notes": ["The remaining notes are on the crystal's structure and ground state.", "At its size, the gap in r²SCAN is typically 20 to 40% too narrow, by our tests, and can be under half the real one."]}, "run_times": {"this_property": ["Our DFT code, r²SCAN single point with Bader charges (20 atoms, 150 k-points): 11 s on 16 vCPUs (AMD EPYC)."]}}